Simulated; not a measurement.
{"material": "P4/nmm ZrSiS(001) on P6₃/mmc AlTi₄N₃(0001)", "family": "joints between two conductors", "design": {"substrate": "AlTi4N3", "film": "ZrSiS", "fit": 1}, "method": "One abrupt interface between two stoichiometric slabs in vacuum, at 0 K, with the film strained to the substrate. Indices are on the axes of each space group's standard setting. Each crystal was relaxed beforehand in r²SCAN+rVV10 in VASP. The learned potential PET-MAD ranked its faces and endings, and with D3 chose the arrangement, and but for magnetic metals and some other magnets set the film's thinning and inner displacements and each slab's far face, which DFT holds as they are. r²SCAN+rVV10 in our DFT code (PAW, 480 eV, dipole correction) relaxed up to 6 Å on each side of the interface, and the same atoms of each slab alone, for up to three pairs of endings. The values are those of the pair with the highest work of separation less the cost of its two cuts, which is the potential's less what the bare slabs gain in DFT.", "check_against_measurements": {"summary": "The works were compared with published values for 30 pairs. The 6 pairs of solid elements, whose values rest on estimated surface energies, were 0.27 J/m² off (root mean square), but the 24 of a metal on a carbide, nitride or boride, mostly measured as liquid drops and then raised by 28% (the median by which the solid metals' calculated surface energies exceed their liquids' measured surface tensions), were 1.3 J/m² too high on average, and their differences hardly beat predicting none (1.15 against 1.26 J/m²). The work functions of 41 faces, nearly all of elements, were 0.31 eV off, and 0.11 eV too low on average. Works between other compounds, and the distance, are unchecked. About a fifth of the library was added after this comparison: most of its magnets, ordered alloys and semimetals, every crystal of over 24 atoms, and those with Pr, Nd or a noble gas.", "properties": {"work of separation": {"bar": "missed, with an error in a change of 1.18 J/m², against a bar of 0.45 and 1.44 for predicting no change", "least_change_taken_as_resolved": "1.45 J/m²"}, "contact potential": {"bar": "missed, with an error in a change of 0.41 eV, against a bar of 0.30 and 0.82 for predicting no change", "least_change_taken_as_resolved": "0.45 eV"}}}, "warnings": ["Nothing tests how far the two crystals would react in time, or whether this interface could be grown. Other faces, endings or oxygen contents can give very different values."], "caution": "Some of these results are doubtful; see the notes after them.", "substrate": {"formula": "AlTi4N3", "space_group": "P6_3/mmc", "lattice_lengths_A": [2.978, 2.978, 23.392], "face": "(0001)", "cells_in_the_ending": 1, "outer_planes_before_relaxing": "Ti, N at 1.2 Å, Ti at 2.4 Å", "on_the_relaxed_bare_face": "each element's outermost atom lies at a depth of 0.0 Å for Ti, 1.1 Å for N and 9.4 Å for Al", "bare_work_function_eV": 4.89}, "film": {"formula": "ZrSiS", "space_group": "P4/nmm", "lattice_lengths_A": [3.544, 3.544, 8.116], "face": "(001)", "cells_in_the_ending": 1, "outer_planes_before_relaxing": "S, Zr at 0.9 Å", "on_the_relaxed_bare_face": "each element's outermost atom lies at a depth of 0.0 Å for S, 1.0 Å for Zr and 3.1 Å for Si", "note": "The lattice lengths are the unstrained crystal's, and the bare levels the strained film's.", "bare_work_function_eV": 4.88}, "fit": "3 cells of ZrSiS(001) on 5 of AlTi₄N₃(0001), with [110] along [1-100], in 38.4 Å² and 76 atoms; the film is strained by +2.9% and −0.9% in the plane and −0.4% along its normal", "values": {"work_of_separation_J_per_m2": 3.16, "shortest_distance_across_A": 2.43, "contact_potential_eV": -0.01}, "standard_errors": {}, "definitions": {"work_of_separation_J_per_m2": "The energy to part the interface into two relaxed slabs, with the film still strained.", "shortest_distance_across_A": "The shortest distance between an atom of the substrate and one of the film.", "contact_potential_eV": "The film's work function less the substrate's, on the bare faces that join."}, "search": ["the learned potential PET-MAD, with D3's dispersion, relaxed 32 placings of 2 pairs of endings, and has a work of separation of 3.64 J/m² for this one", "AlTi₄N₃ ends, before relaxing and in one cell of its face, in Ti, N at 1.2 Å, Ti at 2.4 Å", "ZrSiS ends, before relaxing and in one cell of its face, in S, Zr at 0.9 Å"], "other_endings": [], "bonding": "shortest distance across 2.43 Å (S–Ti, the film's atom first); contacts within 1.17 times their covalent radii and 0.7 Å of both atoms' shortest: S–Ti 20.8 per nm² at 2.43–3.08 Å", "structure": {"cell_A": [[0.0, 5.159, 0.0], [-7.446, -2.579, 0.0], [0.0, 0.0, 40.32]], "symbols": "Al Ti N Ti N Ti N Ti Al Ti N Ti N Ti N Ti Al Ti N Ti N Ti N Ti Al Ti N Ti N Ti N Ti Al Ti N Ti N Ti N Ti S Zr Si Si Zr S S Zr Si Si Zr S S Zr Si Si Zr S S Zr Si Si Zr S S Zr Si Si Zr S S Zr Si Si Zr S", "substrate_atoms": 40, "positions_from_the_learned_potential_A": [[-4.47, 0.86, 7.38], [-5.96, -0.0, 9.6], [-5.96, 1.72, 10.75], [-4.47, 0.86, 11.95], [-5.96, 0.0, 13.19], [-5.96, 1.72, 14.45], [-4.48, 0.86, 15.65], [-5.99, 0.02, 16.76], [-1.49, 0.86, 7.38], [-2.98, -0.0, 9.6], [-2.98, 1.72, 10.75], [-1.5, 0.86, 11.95], [-2.98, -0.0, 13.19], [-2.98, 1.73, 14.43], [-1.49, 0.86, 15.65], [-2.98, 0.0, 16.67], [-2.98, 3.43, 7.38], [-4.47, 2.58, 9.6], [-4.47, -0.86, 10.75], [-2.99, 3.44, 11.95], [-4.47, 2.58, 13.19], [-4.48, -0.87, 14.43], [-2.98, 3.42, 15.61], [-4.44, 2.58, 16.85], [-5.96, -1.72, 7.38], [-0.0, -0.0, 9.6], [-0.0, 1.72, 10.75], [-5.96, -1.72, 11.95], [-7.45, -2.58, 13.19], [-0.01, 1.72, 14.45], [-5.94, -1.71, 15.64], [-7.41, -2.56, 16.77], [-0.0, 3.43, 7.38], [-1.49, 2.58, 9.6], [-1.49, 4.3, 10.75], [-0.01, 3.44, 11.95], [-1.49, 2.58, 13.19], [-1.48, 4.29, 14.43], [-0.02, 3.44, 15.65], [-1.53, 2.59, 16.84], [-0.53, 1.3, 32.94], [-5.49, -1.28, 32.0], [-6.73, 2.58, 29.85], [-6.73, 0.01, 29.85], [-0.52, 1.29, 27.7], [-5.49, -1.28, 26.82], [-0.52, 1.3, 24.85], [-5.49, -1.28, 23.98], [-6.73, 2.59, 21.83], [-6.73, 0.0, 21.83], [-0.53, 1.3, 19.69], [-5.51, -1.31, 18.75], [-5.49, 1.3, 32.94], [-3.01, 1.3, 32.0], [-4.25, 0.01, 29.85], [-4.25, 2.59, 29.85], [-5.49, 1.29, 27.7], [-3.0, 1.3, 26.82], [-5.49, 1.3, 24.85], [-3.01, 1.3, 23.98], [-4.24, 0.01, 21.82], [-4.25, 2.59, 21.82], [-5.49, 1.3, 19.69], [-3.01, 1.35, 18.66], [-3.01, 3.88, 32.94], [-0.52, 3.88, 32.0], [-1.76, 2.58, 29.85], [-1.76, 0.01, 29.85], [-3.0, 3.87, 27.7], [-0.52, 3.88, 26.82], [-3.01, 3.88, 24.85], [-0.52, 3.88, 23.98], [-1.77, 2.59, 21.82], [-1.77, 0.01, 21.82], [-3.01, 3.88, 19.67], [-0.51, 3.85, 18.76]], "relaxed_positions_A": [[-4.47, 0.86, 7.38], [-5.96, -0.0, 9.6], [-5.96, 1.72, 10.75], [-4.47, 0.86, 11.95], [-5.97, 0.0, 13.19], [-5.96, 1.72, 14.45], [-4.49, 0.86, 15.67], [-6.01, 0.01, 16.77], [-1.49, 0.86, 7.38], [-2.98, -0.0, 9.6], [-2.98, 1.72, 10.75], [-1.5, 0.86, 11.95], [-2.99, 0.0, 13.18], [-2.99, 1.73, 14.44], [-1.5, 0.86, 15.67], [-2.99, -0.01, 16.69], [-2.98, 3.43, 7.38], [-4.47, 2.58, 9.6], [-4.47, -0.86, 10.75], [-2.99, 3.44, 11.95], [-4.48, 2.57, 13.19], [-4.49, -0.87, 14.44], [-2.99, 3.42, 15.63], [-4.45, 2.59, 16.85], [-5.96, -1.72, 7.38], [-0.0, -0.0, 9.6], [-0.0, 1.72, 10.75], [-5.96, -1.72, 11.95], [-7.45, -2.58, 13.19], [-0.03, 1.72, 14.45], [-5.95, -1.73, 15.65], [-7.42, -2.57, 16.78], [-0.0, 3.43, 7.38], [-1.49, 2.58, 9.6], [-1.49, 4.3, 10.75], [-0.01, 3.44, 11.95], [-1.5, 2.57, 13.19], [-1.49, 4.28, 14.44], [-0.03, 3.44, 15.65], [-1.54, 2.59, 16.85], [-0.52, 1.33, 33.05], [-5.49, -1.25, 32.12], [-6.73, 2.62, 29.96], [-6.73, 0.04, 29.96], [-0.52, 1.33, 27.81], [-5.48, -1.25, 26.93], [-0.52, 1.33, 24.96], [-5.49, -1.25, 24.09], [-6.73, 2.62, 21.91], [-6.72, 0.04, 21.91], [-0.52, 1.33, 19.76], [-5.49, -1.26, 18.78], [-5.49, 1.33, 33.05], [-3.0, 1.33, 32.12], [-4.25, 0.04, 29.96], [-4.24, 2.62, 29.96], [-5.48, 1.33, 27.81], [-3.0, 1.33, 26.93], [-5.49, 1.33, 24.96], [-3.0, 1.33, 24.09], [-4.25, 0.04, 21.91], [-4.24, 2.62, 21.9], [-5.49, 1.34, 19.76], [-3.0, 1.34, 18.71], [-3.01, 3.91, 33.05], [-0.52, 3.91, 32.12], [-1.76, 2.62, 29.96], [-1.76, 0.04, 29.96], [-3.0, 3.91, 27.81], [-0.52, 3.91, 26.93], [-3.0, 3.91, 24.96], [-0.52, 3.91, 24.09], [-1.77, 2.62, 21.91], [-1.77, 0.04, 21.91], [-3.0, 3.91, 19.76], [-0.53, 3.9, 18.79]], "largest_force_eV_per_A": 0.049}, "notes_on_the_results": {"warnings": ["ZrSiS has few states at its Fermi level, which its faces, strain or doping can therefore move, and it's calculated without spin–orbit coupling."]}, "run_times": ["structure search with the learned potential PET-MAD and D3 (76 atoms): 92 s on 16 vCPUs (AMD EPYC).", "r²SCAN+rVV10 relaxation of a slab in our DFT code, 3 runs (36 to 76 atoms): 31 to 87 s each on 16 vCPUs (AMD EPYC).", "r²SCAN+rVV10 single point of a slab in our DFT code (76 atoms): 115 s on 60 vCPUs (AMD EPYC).", "r²SCAN+rVV10 single point of a slab in our DFT code, 2 runs (36 to 40 atoms): 72 to 89 s each on 16 vCPUs (AMD EPYC, Intel Xeon)."]}